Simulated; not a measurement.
{"formula": "ZnAu2(SO4)4", "space_group": "Fdd2", "property": "relaxed structure and formation energy", "method": {"name": "r²SCAN", "program": "dft", "known_error": "On oxides and halides in our tests, it missed measured formation enthalpies by 0.07 eV per atom and volumes by 1% on average. Its competing phases and elements may have used any of our builds. Put on one zero, their energies agreed within 0.13 meV per atom in nine of ten, but about one magnetic run in fifty ended in another state."}, "notes": ["A learned potential took the relaxation's first steps, and DFT finished it. No distortion of lower symmetry was looked for, except any that an order of spins or orbitals brings, so the crystal may be unstable against one.", "The values with spin–orbit coupling rest on a further run, with no atom moved. All the others leave it out.", "The hull is built from a list of measured and predicted phases of these elements, in the same method. Most of those were relaxed by a learned potential and then loosely by DFT, which in a few left the potential's cell as it was.", "In our tests the cohesive energies of 22 transition metals missed by 0.4 eV per atom on average, and a compound carries its elements' errors in proportion.", "A label such as S1 counts that element's sites, in the structure's order.", "Our list of phases has no other structure of this formula, so none was compared.", "The gap of an oxide of Zn, Cd, In or tetravalent Sn in r²SCAN is often half the real one."], "structure": {"cell": {"a": 14.505, "b": 16.762, "c": 10.356}, "sites": [["Zn", "8a", 0, 0, -0.002], ["Au", "16b", 0.0928, 0.1229, 0.5503], ["S", "16b", 0.0554, 0.1277, 0.2598], ["S", "16b", 0.1145, 0.3794, 0.0952], ["O", "16b", 0.0305, 0.3252, 0.0723], ["O", "16b", 0.0319, 0.3234, 0.7772], ["O", "16b", 0.0508, 0.0746, 0.1503], ["O", "16b", 0.0592, 0.075, 0.8675], ["O", "16b", 0.0649, 0.0736, 0.3773], ["O", "16b", 0.0975, 0.44, 0.189], ["O", "16b", 0.1204, 0.1744, 0.7183], ["O", "16b", 0.1213, 0.4359, 0.5063]], "relaxed_in": "r²SCAN", "before_relaxation": {"source": "a guess, made by putting other elements into another crystal's structure, and relaxing or resizing it with learned potentials", "space_group": "Fdd2", "cell": {"a": 14.646, "b": 17.072, "c": 10.512}, "sites": [["Zn", "8a", 0, 0, 0], ["Au", "16b", 0.0944, 0.1216, 0.5501], ["S", "16b", 0.0564, 0.1268, 0.2607], ["S", "16b", 0.1126, 0.3771, 0.0943], ["O", "16b", 0.0279, 0.3261, 0.068], ["O", "16b", 0.0298, 0.3242, 0.7795], ["O", "16b", 0.0484, 0.074, 0.1532], ["O", "16b", 0.0641, 0.0718, 0.8715], ["O", "16b", 0.0669, 0.0744, 0.3773], ["O", "16b", 0.0947, 0.4372, 0.1858], ["O", "16b", 0.1177, 0.1704, 0.7195], ["O", "16b", 0.1199, 0.4328, 0.5037]]}}, "values": {"formation_energy_eV_per_atom": -1.121, "energy_above_hull_meV_per_atom": 0, "cohesive_energy_eV_per_atom": 3.97, "band_gap_eV": 2.29, "gap_is_direct": false, "least_direct_gap_eV": 2.31, "density_g_per_cm3": 4.45, "volume_Å3_per_atom": 13.68, "magnetic_order": "none", "formation_energy_with_spin_orbit_eV_per_atom": -1.128, "band_gap_with_spin_orbit_eV": 2.34, "least_direct_gap_with_spin_orbit_eV": 2.36, "dimensions_of_bonding": 3, "is_polar": true, "nearest_neighbours_Å": {"S–O": 1.43, "Au–O": 1.98, "Zn–O": 2.04}, "neighbours": {"Zn": "6 O (2 at 2.04, 2 at 2.06 and 2 at 2.14 Å) [ZnO₆ octahedron, angles 85 to 97°]", "Au": "4 O (1 at 1.98, 1 at 2.00 and 2 at 2.01 Å) [AuO₄ square, angles 84 to 96°]", "S1 and S2": "4 O at 1.43 to 1.54 Å", "O1, O2, O5 and O7": "1 S at 1.52 to 1.54 Å and 1 Au at 1.98 to 2.01 Å (S–O–Au 118 to 125°)", "O3, O4 and O8": "1 S at 1.44 to 1.45 Å and 1 Zn at 2.04 to 2.14 Å (S–O–Zn 145 to 169°)", "O6": "1 S at 1.43 Å"}, "lowest_mixture_of_other_formulas": [{"formula": "AuSO4", "space_group": "Pbca", "share_of_atoms": 0.522, "formation_energy_eV_per_atom": -0.924, "structure_is_from": "the Materials Project"}, {"formula": "ZnS2O7", "space_group": "P-1", "share_of_atoms": 0.435, "formation_energy_eV_per_atom": -1.439, "structure_is_by_analogy": true}, {"formula": "O2", "space_group": "C2/m", "share_of_atoms": 0.043, "formation_energy_eV_per_atom": -0.028, "structure_is_from": "the Materials Project"}], "energy_above_that_mixture_meV_per_atom": -12}, "notes_on_the_results": {"notes": ["Through its 6 O, Zn shares corners with 6 S. Through its 4 O, Au shares corners with 4 S. Through its 4 O, S1 shares corners with 2 Zn and 2 Au. Through its 4 O, S2 shares corners with 1 Zn and 2 Au.", "The formation energy is relative to hcp Zn, fcc Au, orthorhombic S₈ and O₂ molecules.", "The relaxed crystal is itself among the listed phases, one built by analogy with a form of MgAu₂S₄O₁₆.", "No moments survive from a start with parallel spins.", "The band gap is indirect, from Γ to a point near k = (0.11, 0.07, 0.52). The least direct gap lies at Γ. Here k is in the reciprocal axes of the conventional cell."]}, "run_times": {"relaxation_and_ground_state": ["The learned potential PET-MAD, first guess at the structure, which DFT may not use (46 atoms): 17 s on 4 vCPUs (AMD EPYC).", "r²SCAN single point, 2 runs (46 atoms): 20 s (16 k-points, spin-polarised) and 28 s (75 k-points) on 16 vCPUs (AMD EPYC).", "r²SCAN single point (46 atoms, 16 k-points): 28 s on 4 vCPUs (AMD EPYC).", "r²SCAN relaxation (46 atoms, 16 k-points, 6 steps): 22 s on 16 vCPUs (AMD EPYC).", "r²SCAN single point with band energies, 3 runs (46 atoms, 16 k-points): from 22 s (bands at 12 k-points) to 42 s (bands at 49 k-points) on 16 vCPUs (AMD EPYC), summing to 89 s.", "r²SCAN+SOC single point with band energies (46 atoms, 16 k-points, bands at 12 k-points): 52 s on 16 vCPUs (AMD EPYC).", "Together these used 59 vCPU-minutes."]}}